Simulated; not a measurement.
{"formula": "HfNb2Be9", "space_group": "R-3m", "property": "orbital make-up of the electronic states", "method": {"name": "r²SCAN, with Löwdin's projections of the states", "program": "our DFT code", "known_error": "In our tests on 61 crystals, our DFT code and VASP agreed within 0.05 eV on a centre and 1 point on a share nine times in ten, but another choice of orbitals often changes a share by 10 to 60% of itself, and typically moves a centre by 0.1 eV, or by 0.3 for an early metal's d and 0.7 for a metal's p."}, "notes": ["Our DFT code projects the states on free atoms' orbitals, made orthogonal by Löwdin's method, and our own script averages over energy, so counts and shares are approximate.", "A shell's centre is the mean energy of the middle 80% of its filled states, over all its element's atoms, and its marks are the means around their 10% and 90% points. Its count includes its share of the bonds, so a formally empty shell has one too.", "Energies are from the Fermi level, and states are counted down to −17 eV. A shell may have gaps between its marks, so its centre is a mean and needn't be a level. Weight in a distant band can pull a mark far out, and the centre too.", "Densities of states are of both spins, and are converged to about 5%, except beside narrow peaks and in dips. Those at the Fermi level are averaged over about 0.1 eV, so beside a steep edge they take in its tail.", "These states are calculated without spin–orbit coupling, which would split Hf 5d."], "caution": "Some of these results are doubtful; see the notes after them.", "values": {"filled_shells": {"Hf 5d": {"electrons_per_atom": 2.8, "centre_eV": -1.98, "lower_mark_eV": -5.4, "upper_mark_eV": -0.3}, "Nb 4d": {"electrons_per_atom": 4.1, "centre_eV": -1.52, "lower_mark_eV": -4.3, "upper_mark_eV": -0.3}}, "states_at_the_fermi_level_per_eV_per_atom": 0.32, "mean_states_per_eV_per_atom_in_ranges_from_the_fermi_level": {"−1.5 to 0 eV": 0.61, "−0.3 to 0 eV": 0.63, "0 to 0.3 eV": 0.21, "0 to 1.5 eV": 0.2}, "shares_at_the_fermi_level_percent": {"Nb 4d": 39, "Hf 5d": 17, "the rest": 44}, "states_at_the_fermi_level_per_eV_per_atom_of_its_element": {"Hf 5d": 0.65, "Nb 4d": 0.76}}, "structure": {"cell": {"a": 4.595, "c": 21.372}, "sites": [["Hf", "3a", 0, 0, 0], ["Nb", "6c", 0, 0, 0.1424], ["Be", "3b", 0, 0, 0.5], ["Be", "6c", 0, 0, 0.335], ["Be", "18h", 0.1636, 0.8364, 0.2509]], "relaxed_in": "r²SCAN", "starting_structure": "a calculated one from the Open Quantum Materials Database"}, "ground_state": {"method": "r²SCAN", "program": "our DFT code", "energy_above_hull_meV_per_atom": 0, "magnetic_order": "none"}, "notes_on_the_results": {"notes": ["Within 1.5 eV of the Fermi level the density of states, per eV and atom and averaged over about 0.1 eV, is highest (0.79) at −0.50 eV. It stays above half of that from −2.23 to −0.03 eV, which reaches beyond those 1.5 eV. Within 1.5 eV of the Fermi level it is lowest (0.11) at +0.75 eV.", "The rest of the states lies in shells that aren't named, such as most elements' outer s, or in no orbital, as between the atoms. At the Fermi level it is so large that the named shells are a poor description. Most metals' empty p shells aren't projected on, so their neighbours' counts and shares take in part of that weight."]}, "run_times": {"this_property": ["Our DFT code, r²SCAN single point with density of states (12 atoms, 9×9×9 k-mesh, 17×17×17 k-mesh for the density of states): 25 s on 16 vCPUs (Intel Xeon)."]}}